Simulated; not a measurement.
{"property": "core-level binding energies and their shifts (XPS)", "surface": "bare Si(100), with buckled dimers (p(2×2))", "species": "F2 (fluorine), after a reaction on the surface. It is split into 2 × F (bonded to the surface's Si). Within the adsorbate 1 F–F bond opened.", "structure_from": "r²SCAN+rVV10 in our DFT code relaxed it, after a search with a learned potential. That search was for the whole adsorbate and met this product on the way, so other products may lie lower, and the barrier to it wasn't calculated. In that functional it lies at -9.72 eV from the clean slab and the free adsorbate.", "series": ["Core levels of the products of the adsorption of the halogens on bare Si(100), with buckled dimers (p(2×2)), changing the halogen", "Core levels of the products of the adsorption of fluorinating gases on bare Si(100), with buckled dimers (p(2×2)), changing the gas", "Core levels of the products of the adsorption of F2 on the bare (100) faces of group IV, changing the crystal", "Core levels of the products of the adsorption of F2 on Si(100), changing how the surface is ended"], "slab": "The slab was cut from the bulk crystal, with 7 atomic layers and an H-capped back. The lowest 2 layers and their H are held. Here its cell has 56 Si, 16 H and 2 F in all, on 1.18 nm², which makes 0.85 of the added species per nm². The p(2×2) buckling stands in for the real face's closely related c(4×2).", "definition": "A binding energy is the energy that takes one electron out of that atom's core shell, with the other electrons relaxed and the nuclei held, as in the main line of an X-ray photoelectron spectrum (XPS). It counts from the clean face's vacuum level, with the substrate's own lines held where they are on the clean face, as spectra are aligned in practice. A measured spectrum counts from the sample's Fermi level, and so lies several eV lower, so it's the distances between the lines here, the substrate's included, that compare with one. A shift is this line less the other, so that a positive one is a higher binding energy. Its initial-state part is the change in the depth of the shell's Kohn–Sham level without a hole, and its final-state part is the rest, which is negative where the hole is better screened. Satellites, multiplets and vibrations are left out.", "method": "Plane-wave PAW DFT in VASP 6.6.1, in r²SCAN, HSE06 and PBEsol, all on that one structure, with a cutoff of 450 eV, real-space projectors, Gaussian smearing of 0.05 eV, a shifted 2×2 mesh, and the Coulomb kernel cut off across the vacuum. The PAW files are Si_GW, H and F. Each energy is the difference of two self-consistent total energies, with and without the hole (ΔSCF). The hole is spherical and has no spin, and the rest of the core is frozen. The runs have no spin. The electron leaves the slab. Our own classical correction turns the thin slab, with a hole in every cell, into a thick solid with one hole. It treats the hole as a charge in a layered dielectric (after Komsa and Pasquarello, Phys. Rev. Lett. 110, 095505, 2013), whose permittivity is the slab's own answer to a field in r²SCAN. With a hole the bands' fillings are held, with few or no empty bands, so VASP's warnings of too few bands and of their order are expected. The energy is minimised until a step gains under 3 meV, or for at most 16 steps (twice, if those still gain over 30), in PBEsol from the ground state's orbitals, and then in each other functional from the last one's. That aims at the state which grows out of the ground state, though where the hole pulls an empty level down, electrons can drift into it. HSE06 took one point of that mesh, plus r²SCAN's change from there to the whole mesh. Charges are Bader's, from critic2, and count the hole's own. They're only a rough guide to a shift, since a hole makes its atom's basin swell, and the border between two atoms of one element moves easily. So a species' gain of Bader electrons overstates what the hole draws from the slab, most of all where its atom is bonded to the surface. A bond here is a distance within about 0.4 Å of the sum of two covalent radii.", "scale": "The calculation gives only differences, so each functional is made to match one measured line of each element, which no shift depends on: F 1s at 694.31 eV in HF gas (as given by Beach, 1985); Si 2p3/2 at 107.1 eV in SiH4 gas (our estimate from the 107.3 eV that Ozaki et al., 2016 give for Si 2p, which we take for the doublet's centre).", "known_errors": "Our lab check was on bare and ended faces of Si, Ge, diamond and SiC, small organic molecules on Si and Ge, and bare III–V faces. r²SCAN missed 31 measured shifts between two lines of one element in one sample by 0.12 eV on average, or 25% of their mean size (HSE06 by 0.12 eV and PBEsol by 0.14 eV), and by 0.6 at most, and had the right sign in 24 of the 25 of 0.2 eV or more. It missed 6 distances between lines of unlike elements by 0.17 eV on average, or 0.06% (HSE06 by 0.16 eV and PBEsol by 0.24 eV), and by 0.3 at most. In a change of those from one species or surface to another it missed by 0.23 eV, or 25% of the changes' mean size. That met our own marks. On the molecules by which we chose the PAW files, r²SCAN's shifts differed on average from those of all-electron PySCF, whose whole core relaxes, by 0.03 eV for F (3%; 8 molecules; 0.01 eV in the final-state part alone) and 0.18 eV for Si (7%; 6 molecules; 0.11 eV in the final-state part alone). In tests on a few insulators and semiconductors, a line moved by 0.03 eV on average and 0.16 at most with the holes twice as far apart, at the same coverage (21 holes, in PBEsol); by 0.03 eV on average and 0.10 at most with a thicker slab (9 holes, in PBEsol); by 0.01 eV on average and 0.08 at most with a finer k-mesh (15 holes, in PBEsol); by 0.03 eV on average and 0.13 at most with a cutoff of 600 eV and exact projectors (9 holes, in r²SCAN). No shift of a surface species from a free molecule was checked against measurements, and such a one also has the error of the face's vacuum level. The lines are for this coverage, and include the field of the species in the other cells. In three PBEsol tests outside metals, a quarter of the coverage moved a line by 0.14 to 0.37 eV, or 14 to 27% of the species' change to the vacuum level. A line also depends on its structure: bonds 0.02 Å shorter moved one molecule's Hf 4f by 0.22 eV.", "substrate": {"about": "Its own lines are of a hole on one atom near the clean slab's middle, which is only 4 Å under its outermost atoms, moved by their initial-state shifts to the mean of that element's atoms there.", "binding_energy_eV": {"Si 2p3/2": {"r²SCAN": 104.24, "HSE06": 104.29, "PBEsol": 104.34}}, "standard_deviation_of_those_atoms'_levels_in_r²SCAN_eV": {"Si": 0.17}, "electronic_permittivity_in_the_slab's_middle_in_r²SCAN": 12.7, "change_of_the_vacuum_level_from_the_clean_face's_in_r²SCAN_eV": 0.31}, "lines": [{"line": "F 1s", "atom": "F1", "which_is": "F, bonded to Si of the surface", "atoms_like_it_with_itself": 2, "bond_lengths_ang": {"surface Si": [1.61]}, "height_over_the_clean_face's_outermost_heavy_atom_ang": 1.2, "binding_energy_eV": {"r²SCAN": 690.42, "HSE06": 690.29, "PBEsol": 690.35}, "shifts": [{"from": "free F2's F bonded to F", "eV": {"r²SCAN": -6.33, "HSE06": -6.44, "PBEsol": -6.49}, "initial-state_part_in_r²SCAN_eV": -3.07, "final-state_part_in_r²SCAN_eV": -3.26}], "in_r²SCAN": {"bader_charge_without_and_with_the_hole_e": [-0.86, -0.05], "species'_gain_of_bader_electrons_with_the_hole": 0.19, "range_of_the_like_atoms'_initial-state_shifts_from_this_one_eV": [0.0, 0.17], "correction_for_the_hole's_images_already_included_eV": 2.5}}, {"line": "Si 2p3/2", "atom": "Si2", "which_is": "surface Si bonded to 3 Si, and to F of the species", "atoms_like_it_with_itself": 2, "bond_lengths_ang": {"Si": [2.36, 2.36, 2.42], "species F": [1.61]}, "height_over_the_clean_face's_outermost_heavy_atom_ang": -0.3, "binding_energy_eV": {"r²SCAN": 105.25, "HSE06": 105.31, "PBEsol": 105.25}, "shifts": [{"from": "the substrate's own line", "eV": {"r²SCAN": 1.01, "HSE06": 1.02, "PBEsol": 0.91}, "initial-state_part_in_r²SCAN_eV": 0.58, "final-state_part_in_r²SCAN_eV": 0.43}], "in_r²SCAN": {"bader_charge_without_and_with_the_hole_e": [0.85, -0.24], "range_of_the_like_atoms'_initial-state_shifts_from_this_one_eV": [0.0, 0.26], "correction_for_the_hole's_images_already_included_eV": 2.26}}], "agreement_of_the_functionals": {"shifts_whose_sign_they_agree_on": 2, "shifts_whose_sign_they_disagree_on": 0, "their_mean_span": "0.14 eV, or 4% of the shifts' mean size"}, "clean_face's_top_atoms'_binding_energies_in_r²SCAN_eV": ["Si bonded to 3 Si, 0.0 Å deep: 103.74", "Si bonded to 4 Si, 1.5 Å deep: 104.27", "Si bonded to 3 Si, 0.7 Å deep: 104.46"], "structure": {"about": "In Å, with z along the outward normal. The atoms with lines are numbered, and the rest of the species and the slab's nearest atoms follow.", "cell_ang": [[10.872, 0.0, 0.0], [0.0, 10.872, 0.0], [0.0, 0.0, 21.0]], "atoms": ["F1 0.00 0.00 0.00", "Si2 -0.38 0.38 -1.52", "F -2.49 2.49 0.01", "Si -2.08 2.08 -1.50", "Si 1.41 1.39 -2.68", "Si -1.39 -1.41 -2.68", "Si -3.91 1.24 -2.72", "Si -1.24 3.91 -2.72", "Si -2.60 -0.08 -4.20", "Si 0.08 2.60 -4.20"]}, "run_times": ["the ground state of a slab in VASP, in PBEsol and then r²SCAN, with its answer to a field (74 atoms): 540 s on 16 vCPUs (AMD EPYC).", "the ground state of a slab in VASP, in PBEsol and then r²SCAN and then HSE06 (74 atoms): 730 s on 16 vCPUs (Intel Xeon).", "a core hole of a slab in VASP, in PBEsol and then r²SCAN, 2 runs (74 atoms): 150 to 216 s each on 16 vCPUs (AMD EPYC, Intel Xeon).", "a core hole of a slab in VASP, in PBEsol and then r²SCAN and then HSE06, 2 runs (74 atoms): 189 to 297 s each on 16 vCPUs (AMD EPYC)."]}